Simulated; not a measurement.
{"formula": "KLi2AsO4", "space_group": "I-42m", "property": "orbital make-up of the electronic states", "method": {"name": "r²SCAN, with Löwdin's projections of the states", "program": "our DFT code", "known_error": "In our tests on 61 crystals, our DFT code and VASP agreed within 0.05 eV on a centre and 1 point on a share nine times in ten, but another choice of orbitals often changes a share by 10 to 60% of itself, and typically moves a centre by 0.1 eV, or by 0.3 for an early metal's d and 0.7 for a metal's p."}, "notes": ["Our DFT code projects the states on free atoms' orbitals, made orthogonal by Löwdin's method, and our own script averages over energy, so counts and shares are approximate.", "A shell's centre is the mean energy of the middle 80% of its filled states, over all its element's atoms, and its marks are the means around their 10% and 90% points. Its count includes its share of the bonds, so a formally empty shell has one too.", "What a shell has below the lowest energy that is counted, as in the 2s bands of N, O and F, is left out, so its count can be short.", "Energies are from the valence-band top, and states are counted down to −12 eV, or −17 for K 3p and As 4s. A shell may have gaps between its marks, so its centre is a mean and needn't be a level. Weight in a distant band can pull a mark far out, and the centre too.", "The shares of the highest filled and the lowest empty state are means over any states that are degenerate with them. Those within 0.3 eV can differ, since a flatter band nearby can outweigh that state.", "The remaining notes are on the crystal's structure and ground state.", "The gap in r²SCAN is typically 20 to 30% too narrow, by our tests."], "caution": "Some of these results are doubtful; see the notes after them.", "structure": {"cell": {"a": 5.298, "c": 7.053}, "sites": [["K", "2a", 0, 0, 0], ["Li", "4d", 0, 0.5, 0.25], ["As", "2b", 0, 0, 0.5], ["O", "8i", 0.1832, 0.1832, 0.3584]], "relaxed_in": "r²SCAN", "starting_structure": "a calculated one from the Alexandria database"}, "values": {"filled_shells": {"K 3p": {"electrons_per_atom": 5.9, "centre_eV": -10.44, "lower_mark_eV": -10.5, "upper_mark_eV": -10.3}, "As 4s": {"electrons_per_atom": 0.5, "centre_eV": -7.27, "lower_mark_eV": -7.4, "upper_mark_eV": -7.2}, "As 4p": {"electrons_per_atom": 1.2, "centre_eV": -3.82, "lower_mark_eV": -4.2, "upper_mark_eV": -3.0}, "O 2p": {"electrons_per_atom": 5.1, "centre_eV": -1.57, "lower_mark_eV": -4.6, "upper_mark_eV": -0.2}}, "shares_within_0.3_eV_of_the_valence_band_top_percent": {"O 2p": 98, "the rest": 2}, "shares_within_0.3_eV_of_the_conduction_band_bottom_percent": {"O 2p": 17, "As 4s": 10, "the rest": 73}, "shares_of_the_highest_filled_state_percent": {"O 2p": 98, "the rest": 2}, "shares_of_the_lowest_empty_state_percent": {"O 2p": 14, "As 4s": 9, "the rest": 77}}, "ground_state": {"method": "r²SCAN", "program": "our DFT code", "energy_above_hull_meV_per_atom": 40, "magnetic_order": "none"}, "notes_on_the_results": {"notes": ["The highest energy at which K 3p holds most of the states is −10.27 eV, and the next band begins 2.90 eV above that.", "The rest of the states lies in shells that aren't named, such as most elements' outer s, or in no orbital, as between the atoms. At the conduction-band bottom it is so large that the named shells are a poor description. Most metals' empty p shells aren't projected on, so their neighbours' counts and shares take in part of that weight."]}, "run_times": {"this_property": ["Our DFT code, r²SCAN single point with density of states (8 atoms, 7×7×7 k-mesh, 15×15×15 k-mesh for the density of states): 10 s on 16 vCPUs (Intel Xeon)."]}}